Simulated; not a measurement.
{"formula": "Ta3Br7", "space_group": "Cmce", "property": "band gap under pressure", "method": {"name": "r²SCAN+rVV10, from cells of slightly less and more volume with the shape and atoms relaxed, at 0 K", "program": "dft", "known_error": "In our tests of r²SCAN on nine mostly stiff crystals without moments, the gap's dE/d ln V was on average 1.0 eV from the measured one and its dE/dP 7 meV per GPa, though a soft crystal's error per GPa can be many times that."}, "notes": ["Its molecules, chains or layers are only weakly bound to one another, so the modulus, and any slope per GPa, is rough.", "The slopes leave out spin–orbit coupling, which can change them.", "The remaining notes are on the crystal's structure and ground state.", "The gap of a halide in r²SCAN+rVV10 is typically 25 to 35% too narrow, by our tests."], "caution": "Some of these results are doubtful; see the notes after them.", "structure": {"cell": {"a": 14.099, "b": 13.248, "c": 11.591}, "sites": [["Ta", "8f", 0, 0.1251, 0.0885], ["Ta", "16g", 0.1046, 0.0581, 0.8923], ["Br", "8d", 0.2558, 0, 0], ["Br", "8e", 0.25, 0.3572, 0.25], ["Br", "8f", 0, 0.1419, 0.7308], ["Br", "16g", 0.1247, 0.0948, 0.2472], ["Br", "16g", 0.1253, 0.2362, 0.9868]], "relaxed_in": "r²SCAN+rVV10", "starting_structure": "a measured one from the Crystallography Open Database"}, "values": {"gap_slope_with_pressure_meV_per_GPa": 38.2, "gap_slope_with_log_volume_eV": -0.73, "least_direct_gap_slope_with_log_volume_eV": -0.72, "hydrostatic_bulk_modulus_GPa": 19.1}, "ground_state": {"method": "r²SCAN+rVV10", "program": "dft", "energy_above_hull_meV_per_atom": 0, "band_gap_eV": 1.34, "band_gap_with_spin_orbit_eV": 1.27, "magnetic_order": "none"}, "notes_on_the_results": {"notes": ["With 2% less and more volume (steps of 0.02 in ln V), and the shape and atoms relaxed, the pressure changes by +0.43 and −0.34 GPa, which is a bulk modulus of 19.1 GPa. Each 1% of volume changes a by 0.10%, b by 0.63% and c by 0.27%.", "The r²SCAN+rVV10 gap changes by +15 meV when squeezed and by −15 meV when stretched, so dE/d ln V is −0.73 eV and dE/dP is 38.2 meV per GPa.", "The least direct gap changes by +14 meV when squeezed and by −14 meV when stretched, so its dE/d ln V is −0.72 eV and its dE/dP is 37.6 meV per GPa.", "A slope of under 1 eV in the volume is within the method's error, so even its sign is unsure."]}, "run_times": {"this_property": ["r²SCAN+rVV10 relaxation in a fixed cell, 6 runs (40 atoms, 36 k-points): from 36 s (1 step) to 64 s (3 steps) on 16 vCPUs (Intel Xeon), summing to 5.3 min.", "r²SCAN+rVV10 single point with band energies, 3 runs (40 atoms, 8 k-points, bands at 44 k-points): 37 to 71 s each on 16 vCPUs (Intel Xeon), summing to 2.8 min.", "Together these used 2.2 vCPU-hours."]}}